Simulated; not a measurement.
{"formula": "KBa2P5O15", "space_group": "Pc", "property": "spin–orbit splittings at the band edges", "method": {"name": "r²SCAN with spin–orbit coupling", "program": "dft", "known_error": "In our tests on 11 semiconductors with no atom heavier than tellurium, r²SCAN's split-off energies were typically 5% under the measured ones (in Carrier and Wei, arXiv:cond-mat/0403409), while its gaps are usually too narrow, and its spin splittings have had only one test against measurement (Sakano et al., arXiv:1205.3005)."}, "notes": ["The bands, and so the gap, were made self-consistent with spin–orbit coupling, with no atom moved.", "Coordinates of k are in the reciprocal axes of the conventional cell.", "The remaining notes are on the crystal's structure and ground state.", "The gap in r²SCAN is typically 20 to 30% too narrow, by our tests."], "structure": {"cell": {"a": 8.651, "b": 7.33, "c": 13.798, "beta": 128.36}, "sites": [["K", "2a", 0, 0.1435, 0.0025], ["Ba", "2a", 0.1784, 0.336, 0.3782], ["Ba", "2a", 0.5906, 0.3711, 0.2899], ["P", "2a", 0.091, 0.3999, 0.6072], ["P", "2a", 0.3821, 0.1611, 0.9825], ["P", "2a", 0.4149, 0.8465, 0.2823], ["P", "2a", 0.7582, 0.3464, 0.6189], ["P", "2a", 0.8024, 0.0477, 0.1854], ["O", "2a", 0.1966, 0.4483, 0.1984], ["O", "2a", 0.2381, 0.2337, 0.6443], ["O", "2a", 0.2753, 0.0048, 0.4737], ["O", "2a", 0.3237, 0.2132, 0.8508], ["O", "2a", 0.3558, 0.3296, 0.0324], ["O", "2a", 0.4159, 0.0475, 0.2714], ["O", "2a", 0.5743, 0.3544, 0.4882], ["O", "2a", 0.5945, 0.2641, 0.8328], ["O", "2a", 0.6101, 0.1166, 0.0546], ["O", "2a", 0.7609, 0.166, 0.6845], ["O", "2a", 0.8145, 0.1231, 0.2905], ["O", "2a", 0.8112, 0.5, 0.7049], ["O", "2a", 0.9367, 0.3012, 0.6159], ["O", "2a", 0.9699, 0.0834, 0.1843], ["O", "2a", 0.9908, 0.4439, 0.4748]], "relaxed_in": "r²SCAN", "starting_structure": "a measured one from the Crystallography Open Database"}, "values": {"r²SCAN_gap_without_the_coupling_eV": 5.99, "r²SCAN_gap_with_the_coupling_eV": 5.99, "valence_top_at": "zone-boundary point k = (0.5, 0.5, 0)", "conduction_bottom_at": "Γ", "valence_spin_splitting_meV": 0, "valence_spin_splitting_coefficient_α_eV_Å": "under 0.05", "conduction_spin_splitting_meV": 0, "conduction_spin_splitting_coefficient_α_eV_Å": "under 0.05"}, "ground_state": {"method": "r²SCAN", "program": "dft", "energy_above_hull_meV_per_atom": 6, "magnetic_order": "none"}, "notes_on_the_results": {"notes": ["Without the coupling, neither edge is a threefold level that lies clear of the other bands, so no split-off energy is given.", "Spins at the valence edge: the band's two branches lie within 1 meV of each other. Near the zone-boundary point k = (0.5, 0.5, 0) they have no splitting that is linear in k, or one with a coefficient under 0.05 eV Å. The fit gives about 0.018, which is too small to be resolved here.", "Spins at the conduction edge: the band's two branches lie within 1 meV of each other. Near Γ they have no splitting that is linear in k, or one with a coefficient under 0.05 eV Å. The fit gives about 0.008, which is too small to be resolved here."]}, "run_times": {"this_property": ["r²SCAN+SOC single point with band energies (46 atoms, 18 k-points, with a search for the band edges over many further k-points): 6.9 min on 16 vCPUs (AMD EPYC)."]}}